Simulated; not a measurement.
{"kind": "a ferroelectric domain wall in a random alloy", "material": "Al₀.₈₇₀B₀.₁₃₀N", "phase": "wurtzite (P6₃mc), whose non-polar parent has flat hexagonal layers. That phase is assumed, and needn't be the stable one, nor switch in practice", "condition": "on its own relaxed lattice", "wall": "180° wall on (10-10), the zigzag inversion boundary IDB*", "method": "Plane-wave PAW DFT at 0 K, with no applied field and no zero-point energy, in the DFT code, whose builds are named with the runs below. The main method is r²SCAN+rVV10, on whose forces the structures were relaxed. The periodic cell has 216 sites and two walls, and is 24 Å long. It holds one random arrangement (number 3), with the guests spread evenly over the planes, and its lattice is the single domain's, relaxed in the host's shape. The wall's energy is the mean of four walls, from two cells in which the domains have changed places, so that the alloy's local preference for either domain cancels. One wall was then put at four places, 2.6 Å apart, which climbing elastic bands join, with the wall held flat, so that all the rows of atoms in one plane reverse together. A wall that moves row by row meets lower barriers. The learned potential PET-MAD proposed starts and steps. It relaxed 6 shaken copies of each single domain, 11 of each place of the wall and several starting paths for each band, and DFT tried the lowest. A copy of a single domain in which a row had reversed wasn't counted, though in a rich alloy one can be lower. The values in r²SCAN, PBEsol, LDA and HSE06 are single points on the main method's structures, stretched as each one's lattice of the pure host is, which tend to agree better than separate relaxations would. In a rich alloy the pure host's stretch leaves the other methods under stress. The DFT code's energies are on a shifted 2×2×1 k-mesh, at a cutoff of 540 eV (510 in HSE06). Its search for lower electronic states was on for each of those points, which were closed shells, without spin.", "numerical_checks": "One arrangement in a small cell is only a sample. Along one series of AlScN the wall's energy strayed from a smooth trend by up to about 20%. Barriers hold only for the cell that is named, since in AlN eight lone defects' effects on one changed by 100% of their mean size, on average, in a cell of twice the area.", "series": ["The 180° wall on (10-10), the zigzag inversion boundary IDB*, in AlN alloyed with B, in arrangement 3, changing the share of its Al that is replaced", "The 180° wall on (10-10), the zigzag inversion boundary IDB*, in AlN with about 12% of its Al replaced, in arrangement 3, changing the guests"], "lab_check": "No measured barrier or binding energy was found, nor any directly measured wall energy, so those are unchecked. The main method met five of six marks on walls' structure and gap, which were set beforehand. At GaN's (10-10) wall one domain's Ga layers lie 7.5 pm along c from the other's N layers, against a measured 8 ± 1 (7% less), and the wall expands by 4.7 pm, against 0 ± 4, which is the miss (1.7% of the planes' spacing; Labat et al., doi:10.1021/acsnano.5b03857). That plane is lower than (11-20), as is seen. The gap there is unchanged within 0.4%, where luminescence suggests a fall of 0.55% (arXiv:1607.04036). That met its mark only barely, so small changes of a gap shouldn't be trusted. In GaN with 31% Sc, the steps between facing columns are 2% larger for the metals, and 15% smaller for N, than those imaged in a film that its authors modelled at that share (arXiv:2312.08645).", "wall_energy_mJ_per_m2": {"r²SCAN+rVV10": 255, "r²SCAN": 242, "PBEsol": 248, "LDA": 263, "HSE06": 243}, "mean_barrier_of_the_three_steps_in_both_directions_mJ_per_m2": {"r²SCAN+rVV10": 495, "r²SCAN": 491, "PBEsol": 461, "LDA": 486, "HSE06": 491}, "agreement": "The methods agree on the sign of the wall's energy, and span 8% of the largest value. The methods agree on the sign of the mean barrier to one step of the wall, and span 7% of the largest value.", "frame": "The wall lies in the xy plane, with the domain A above it and B below, and a step moves it upwards, so that B grows. From the non-polar parent, A's cations are shifted against its anions towards +x, and B's towards −x, and at a 90° wall both towards +z as well. A row is a line of atoms along x.", "steps": [{"band": 1, "cations_in_the_rows_that_reverse": {"Al": 10, "B": 2}, "barrier_upwards_and_downwards_eV": {"r²SCAN+rVV10": [2.468, 2.613], "r²SCAN": [2.427, 2.591], "PBEsol": [2.413, 2.5], "LDA": [2.519, 2.593], "HSE06": [2.478, 2.627]}}, {"band": 2, "cations_in_the_rows_that_reverse": {"Al": 11, "B": 1}, "barrier_upwards_and_downwards_eV": {"r²SCAN+rVV10": [3.028, 3.025], "r²SCAN": [3.049, 3.015], "PBEsol": [2.738, 2.818], "LDA": [2.818, 2.921], "HSE06": [2.991, 2.992]}}, {"band": 3, "cations_in_the_rows_that_reverse": {"Al": 10, "B": 2}, "barrier_upwards_and_downwards_eV": {"r²SCAN+rVV10": [2.676, 2.635], "r²SCAN": [2.658, 2.635], "PBEsol": [2.511, 2.411], "LDA": [2.619, 2.506], "HSE06": [2.642, 2.589]}}], "in_r²SCAN+rVV10": {"lattice_Å": {"a": 3.038, "c": 4.871}, "shift_between_the_domains_as_a_share_of_the_pure_host's": 0.983, "wall's_area_in_the_cell_Å2": 88.8, "pure_host's_wall_energy_mJ_per_m2": 257, "bonds_and_charges": {"about": "An ion's neighbours are the counter-ions within 1.27 times the mean of its three shortest bonds.", "in_a_single_domain": {"Al": {"ions_by_number_of_neighbours": {"4": 94}, "shortest_mean_longest_bond_Å": [1.827, 1.881, 1.95], "least_and_most_Bader_charge": [2.49, 2.51]}, "N": {"least_and_most_Bader_charge": [-2.51, -2.26]}, "B": {"ions_by_number_of_neighbours": {"4": 14}, "shortest_mean_longest_bond_Å": [1.59, 1.666, 1.79], "least_and_most_Bader_charge": [2.16, 2.21]}}, "within_2.9_Å_of_the_walls": {"Al": {"ions_by_number_of_neighbours": {"4": 42}, "shortest_mean_longest_bond_Å": [1.808, 1.875, 1.985], "least_and_most_Bader_charge": [2.49, 2.51]}, "N": {"least_and_most_Bader_charge": [-2.52, -2.26]}, "B": {"ions_by_number_of_neighbours": {"4": 6}, "shortest_mean_longest_bond_Å": [1.602, 1.65, 1.731], "least_and_most_Bader_charge": [2.17, 2.24]}}}}, "gap_on_the_k-mesh,_which_misses_Γ,_in_a_single_domain_and_with_the_walls_eV": {"r²SCAN+rVV10": [5.6, 5.47], "HSE06": [6.36, 6.23]}, "structure_in_r²SCAN+rVV10": {"about": "The atoms within 2.9 Å of the plane where the domains were joined, in Å.", "cell": [[9.742, 0.0, 0.0], [0.0, 9.113, 0.0], [0.14, 1.522, 23.718]], "atoms": ["Al -0.415 6.142 -1.753", "N 2.703 6.114 -1.774", "Al -0.379 -0.023 -1.657", "N 2.592 0.184 -1.618", "Al -0.249 2.994 -1.733", "N 2.488 2.860 -1.831", "Al 4.571 6.085 -1.758", "N 7.435 6.272 -1.700", "Al 4.493 0.046 -1.705", "N 7.468 -0.175 -1.668", "Al 4.407 2.988 -1.740", "N 7.613 3.001 -1.740", "Al 2.113 7.629 -0.889", "N 0.259 7.584 -0.887", "B 1.959 1.505 -0.907", "N 0.343 1.494 -0.751", "Al 2.090 4.530 -0.991", "N 0.185 4.593 -0.948", "B 6.896 7.613 -0.931", "N 5.244 7.617 -0.954", "Al 6.974 1.475 -0.880", "N 5.103 1.539 -0.870", "Al 7.007 4.582 -0.916", "N 5.080 4.525 -0.913", "Al 0.360 7.624 0.936", "N 2.257 7.568 0.955", "B 0.483 1.519 0.882", "N 2.105 1.543 0.768", "Al 0.343 4.530 0.896", "N 2.238 4.566 0.858", "Al 5.267 7.606 0.893", "N 7.164 7.609 0.712", "Al 5.213 1.528 0.966", "N 7.082 1.513 0.978", "Al 5.222 4.539 0.936", "N 7.137 4.552 0.948", "Al 2.772 9.141 1.721", "N -0.114 9.297 1.652", "Al 2.750 3.057 1.745", "N -0.095 2.865 1.678", "Al 2.826 6.034 1.799", "N -0.200 6.075 1.795", "Al 7.744 9.100 1.719", "N 4.649 9.105 1.790", "Al 7.742 3.009 1.789", "N 4.610 3.038 1.798", "Al 7.675 6.128 1.757", "N 4.700 6.086 1.787"]}, "run_times": ["r²SCAN+rVV10 relaxation of the unit cell, with starts or steps proposed by the learned potential PET-MAD, and its Berry phases (4 atoms): 26 s on 8 vCPUs (AMD EPYC).", "r²SCAN+rVV10 relaxations and elastic bands of a clean wall in the DFT code, with starts or steps proposed by the learned potential PET-MAD (36 atoms): 259 s on 8 vCPUs (AMD EPYC).", "r²SCAN+rVV10 single points, with a search for lower electronic states (36 atoms): 39 s on 8 vCPUs (AMD EPYC).", "r²SCAN+rVV10 relaxations of the alloy's two single domains, in the DFT code, with starts or steps proposed by the learned potential PET-MAD (216 atoms): 340 s on 16 vCPUs (AMD EPYC).", "r²SCAN+rVV10 relaxations of the alloy with the wall at one place, in the DFT code, with starts or steps proposed by the learned potential PET-MAD, 5 runs (216 atoms): 146 to 261 s each on 16 vCPUs (AMD EPYC).", "r²SCAN+rVV10 elastic bands of one step of the wall, in the DFT code, with starts or steps proposed by the learned potential PET-MAD, 3 runs (216 atoms): 1,968 to 2,798 s each on 16 vCPUs (AMD EPYC).", "r²SCAN+rVV10 single points, with a search for lower electronic states (216 atoms): 245 s on 16 vCPUs (AMD EPYC).", "r²SCAN relaxation of the unit cell, with starts or steps proposed by the learned potential PET-MAD, and its Berry phases (4 atoms): 22 s on 8 vCPUs (AMD EPYC).", "r²SCAN single points, with a search for lower electronic states (216 atoms): 214 s on 16 vCPUs (AMD EPYC).", "PBEsol relaxation of the unit cell, with starts or steps proposed by the learned potential PET-MAD, and its Berry phases (4 atoms): 20 s on 8 vCPUs (AMD EPYC).", "PBEsol single points, with a search for lower electronic states (216 atoms): 202 s on 16 vCPUs (AMD EPYC).", "LDA relaxation of the unit cell, with starts or steps proposed by the learned potential PET-MAD, and its Berry phases (4 atoms): 17 s on 8 vCPUs (AMD EPYC).", "LDA single points, with a search for lower electronic states (216 atoms): 125 s on 16 vCPUs (AMD EPYC).", "HSE06 relaxation of the unit cell, with starts or steps proposed by the learned potential PET-MAD (4 atoms): 19 s on 8 vCPUs (AMD EPYC).", "HSE06 single points, with a search for lower electronic states (216 atoms): 105 s on one H200."]}